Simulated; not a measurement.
{"formula": "HfNi2", "space_group": "Fd-3m", "property": "surface energy and work function", "of": {"face": "(1 1 1)", "terminations": ["half a plane of Hf, with Ni at 0.50 Å beneath it as cut", "half a plane of Hf, with 3 Ni at 1.49 Å beneath it as cut"]}, "method": {"name": "r²SCAN on a slab", "program": "dft", "known_error": "In our r²SCAN tests, work functions were 0.2 eV too low on average and up to 0.7 (37 faces of 16 crystals), and five elements' mean surface energies within 21% of measurement; compounds' are untested."}, "notes": ["The slab has no spin, so any moment that Ni would take up at the face is left out.", "The surface stress is rough: in our test on one face of a metal, it went from 0.8 to 1.9 N/m with the mesh and the thickness.", "The cut leaves half of one plane on each side, and a face that ends in a whole plane can have very different values.", "The cut breaks 44.1 Hf–Ni (2.85 Å), 14.7 Ni–Ni (2.43 Å) and 9.8 Hf–Hf (2.97 Å) bonds per nm², for the two new faces together.", "The slab's two sides differ, so its energy and stress are their means, and any pair of numbers is in the order of the terminations.", "The slab is bare and stoichiometric. A learned potential (PET-OMat) chose its cut and starting positions, from which r²SCAN relaxed it, with its middle held. A reconstruction may have been missed, and no other thickness was tried.", "The values leave out spin–orbit coupling."], "structure": {"origin_choice": 2, "cell": {"a": 6.865}, "sites": [["Hf", "8a", 0.125, 0.125, 0.125], ["Ni", "16d", 0.5, 0.5, 0.5]], "relaxed_in": "r²SCAN", "starting_structure": "a calculated one from the Materials Project", "slab": {"atoms": 48, "thickness_A": 15.9, "surface_cell": {"a": 4.85, "b": 8.41, "gamma": 90.0}}}, "values": {"mean_surface_energy_J_per_m2": 2.39, "work_function_eV": [4.38, 3.54], "mean_tensile_surface_stress_averaged_over_directions_N_per_m": 3.0, "outer_atoms_move_out_from_slab_middle_A": [{"Hf": -0.26}, {"Hf": -0.26}]}, "ground_state": {"method": "r²SCAN", "program": "dft", "energy_above_hull_meV_per_atom": 42, "magnetic_order": "none"}, "notes_on_the_results": {"notes": ["Another cut of this face gives 2.34 J/m², as the mean of its two sides."]}, "run_times": {"this_property": ["The learned potential PET-OMat, first guess at the structure, which DFT may not use (6 atoms): 9 s on 4 vCPUs (Intel Xeon).", "The learned potential PET-OMat, screening and relaxations of candidate slabs, 3 runs (at most 112 atoms): from 42 s (1 face) to 3.1 min (7 faces) on 16 vCPUs, summing to 4.9 min.", "r²SCAN relaxation in a fixed cell, 2 runs (cell with vacuum): 31 s (24 atoms, 64 k-points, 4 steps) and 3.0 min (48 atoms, 40 k-points, 5 steps) on 16 vCPUs (AMD EPYC).", "r²SCAN single point, 3 runs: from 31 s (24 atoms, 144 k-points, cell with vacuum) to 3.0 min (48 atoms, 84 k-points, cell with vacuum) on 16 vCPUs (AMD EPYC), summing to 4.5 min.", "r²SCAN single point, 5 runs: from 48 s (12 atoms, 1,216 k-points) to 5.5 min (30 atoms, 96 k-points, cell with vacuum) on 4 vCPUs, summing to 14 min.", "r²SCAN single point (30 atoms, 96 k-points, cell with vacuum): 2.6 min on 16 vCPUs (Intel Xeon Platinum 8259CL).", "r²SCAN relaxation in a fixed cell (60 atoms, 36 k-points, cell with vacuum, 5 steps): 2.9 min on 16 vCPUs (AMD EPYC).", "r²SCAN relaxation in a fixed cell (30 atoms, 48 k-points, cell with vacuum, 4 steps): 13 min on 4 vCPUs (AMD EPYC 7R43).", "r²SCAN relaxation in a fixed cell (30 atoms, 48 k-points, cell with vacuum, 4 steps): 5 s on one H100 GPU.", "Together these used 6.8 vCPU-hours and 5 s of an H100.", "These runs were for 5 cuts of its faces together."]}}